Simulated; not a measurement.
{"formula": "Tl2TcBr2F4", "space_group": "C2/m", "property": "band gap", "method": {"name": "HSE06, without phonons or spin–orbit coupling", "program": "dft", "known_error": "In our one test on a magnet of a 4d or 5d metal HSE06's gap was about 2 eV wider than the measured one, and in 44 magnetic insulators of 3d metals it missed by 0.7 eV on average."}, "notes": ["Whether the gap is direct is judged in the zone of the magnetic cell, which is twice as large as the crystal's primitive cell and folds its bands.", "Excitations within a partly filled d shell can absorb light far below this gap.", "Spin–orbit coupling, which is left out, may change this gap.", "The remaining notes are on the crystal's structure and ground state.", "r²SCAN+rVV10 can choose the wrong magnetic order, or give one to a crystal that really has none."], "values": {"band_gap_eV": 2.86, "gap_type": "indirect", "least_direct_gap_eV": 3.1, "band_gap_with_spin_orbit_eV": null}, "structure": {"cell": {"a": 11.859, "b": 6.354, "c": 5.029, "beta": 92.55}, "sites": [["Tl", "4i", 0.373, 0, 0.3052], ["Tc", "2a", 0, 0, 0], ["Br", "4i", 0.1892, 0, 0.7882], ["F", "8j", 0.0551, 0.2252, 0.2326]], "relaxed_in": "r²SCAN+rVV10", "starting_structure": "a calculated one from the Alexandria database"}, "ground_state": {"method": "r²SCAN+rVV10", "program": "dft", "energy_above_hull_meV_per_atom": 46, "band_gap_eV": 2.04, "band_gap_with_spin_orbit_eV": 1.96, "magnetic_order": "antiferromagnetic"}, "notes_on_the_results": {"notes": ["HSE06 with spin–orbit coupling isn't set up here for magnets. The change that the coupling makes in r²SCAN+rVV10 would leave a gap of 2.78 eV, but what it does to this partly filled shell there needn't hold in HSE06."]}, "run_times": {"this_property": ["HSE06 single point with band energies (18 atoms, 24 k-points, bands at 5 k-points, spin-polarised): 45 s on 16 vCPUs (AMD EPYC)."]}}